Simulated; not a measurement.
{"formula": "BaSrMgNbO6", "space_group": "F-43m", "property": "magnetic ground state among collinear orders", "method": {"name": "r²SCAN", "program": "dft", "known_error": "On oxides and halides that come out as metals without a U in our tests, it told rightly whether a magnet has a net moment or is an antiferromagnet in 25 of 44, and gave moments to 32 of 38 that have no magnetic order. Its competing phases and elements may have used any of our builds. Put on one zero, their energies agreed within 0.13 meV per atom in nine of ten, but about one magnetic run in fifty ended in another state."}, "notes": ["The moments are spins alone, and a site's is that within a sphere whose radius is about 0.4 of its atom's shortest bond.", "r²SCAN can give a metal moments that are too large, or that the real one lacks, and can choose the wrong order."], "caution": "Some of these results are doubtful; see the notes after them.", "values": {"magnetic_order": "ferromagnetic", "kind_of_order_is_decided_in_this_method": true, "net_moment_μB_per_formula_unit": 1.0, "magnetisation_T": 0.088, "site_moments_μB": {"Nb": -0.04, "O": 0.17}, "spin_polarisation_at_fermi_level_percent": -98, "whole_band_gap_of_the_insulating_spin_eV": 4.33, "list_of_orders": [{"order": "parallel spins", "energy_meV_per_magnetic_atom": 0}, {"order": "no moments", "energy_meV_per_magnetic_atom": 6.3}]}, "structure": {"cell": {"a": 8.106}, "sites": [["Ba", "4a", 0, 0, 0], ["Sr", "4b", 0.5, 0.5, 0.5], ["Mg", "4c", 0.25, 0.25, 0.25], ["Nb", "4d", 0.75, 0.75, 0.75], ["O", "24g", 0.5054, 0.25, 0.25]], "relaxed_in": "r²SCAN", "starting_structure": "a calculated one from the Alexandria database"}, "ground_state": {"method": "r²SCAN", "program": "dft", "energy_above_hull_meV_per_atom": 94}, "notes_on_the_results": {"notes": ["By their coarse meshes of k-points, the list's energies can be several meV off.", "The polarisation is averaged over about 0.1 eV, and is negative since it favours the minority spin.", "This is the lowest state found from seven collinear starts. The list's distances and energies, per O, are from rougher runs with fewer k-points, on the structure relaxed from parallel spins. With the full k-points, and relaxed only where that promised a gain, the best other state lies 6.6 meV per O higher.", "It is a half-metal, with its gap in the majority spin. The crystal's carriers and moments are those of holes in its anions' p bands. A functional without exact exchange spreads such holes too far, and so can a hybrid on the same symmetric structure. A real crystal would probably trap them, on single anions or in bonds between two, and not be a magnetic metal."]}}